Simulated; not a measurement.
{"step": "SiBrI3* → SiBrI2* + I*", "face": "Mo₅Si₃(110)", "about": "Part of a network of reactions for the thermal atomic layer deposition of Mo5Si3 on itself. The slab was cut from the crystal at rev-vdW-DF2's lattice (a = 9.661, c = 4.905 Å), and is 6.8 Å thick, with its lowest 39% of atoms held and Si outermost. In rev-vdW-DF2 it had the lowest surface energy of 18 endings of 3 low-index faces that aren't polar, each in its smallest cell, at chemical potentials midway between those of the film's equilibria with its two neighbouring solids. In rev-vdW-DF2's tests of this slab with Cl, CO and an adatom, a finer k-mesh than the energies' moved an energy of adsorption by up to 0.01 eV (0.7%), a wider cell (where the site was the same) by 0.010 eV (0.5%), and more held layers by 0.11 eV (5.8%), where the percentages are of those energies' mean size.", "method": "Plane-wave PAW DFT in our DFT code. rev-vdW-DF2 made the structures and vibrations, from starts that learned potentials proposed, and r²SCAN+rVV10, optB88-vdW and RPBE are single points on those structures. optB88-vdW is close kin to rev-vdW-DF2, so their agreement shows little, and RPBE has no dispersion, so it binds large fragments too weakly. A star marks what is adsorbed. Each fragment is alone in its cell on a clean face, where a film that grows is crowded and rough. Energies are electronic, with no zero-point energy unless they say so. The slab is Mo30Si24, with its lowest 21 atoms held, in a cell of 1.01 nm² by 22.5 Å, with a dipole correction. Its k-mesh is 2×2 shifted for structures and 3×3 for energies, which are extrapolated from a Gaussian smearing of 0.2 eV. Each energy had a search for lower electronic states. rev-vdW-DF2's also tested for a magnet, and the other methods have spin only where it found one. Wavenumbers are with the slab held still, so by the reduced mass the stretch of a bond to one of its atoms is too low, by up to about half where that atom is much the lighter. Reactants and products are each at their lowest found, and apart, from runs that aren't among those timed here. For a metal complex that any cycle doses, a whole silane, H2, O2, O3 and N2O, that is only among the forms in which it lands from the gas. Free molecules and solids were relaxed in rev-vdW-DF2 too, in cells and meshes of their own, and each method has one cutoff for them and the slab. Atoms count as bonded within 1.22 times the sum of their covalent radii plus 0.1 Å, and hollows of different stacking aren't told apart.", "search": "The learned potential PET-MAD began 18 scans and 40 guesses with the bonds half made, and refined the lowest, which it also tried at 24 other places. Another learned potential climbed from 32 copies of the lowest tops. DFT tried 4 of the lowest paths, and a lower one may exist. Moves between sites and conformers are taken to be faster than the step. One calculator jumped between all these structures, which is the likely cause of any warning on its trajectory's energy.", "known_errors": ["Against 15 barriers of small molecules on Ru, Rh, Ir and NiAl, derived from measurements (three are those of functionals that match molecular beams, one of them RPBE), the mean absolute error was 0.41 eV (46% of the mean size) in rev-vdW-DF2, 0.50 (55%) in r²SCAN+rVV10, 0.35 (39%) in optB88-vdW and 0.16 (18%) in RPBE. On average rev-vdW-DF2 put the 7 from the gas 0.56 eV (77%) too low, the 5 splittings on the surface 0.29 eV (31%) too low and the 3 recombinations 0.28 eV (22%) too high. In rev-vdW-DF2, 29 differences between them of over 0.2 eV (0.87 on average) were 58% off, and 86% had the right sign. So rev-vdW-DF2 missed our pass mark (0.2 eV and 25%, with differences under 50% off and 85% right in sign). RPBE met it. Trends between faces are barely tested. No measured case had a halogen, a precursor or a large ligand, or was on Mo or a silicide.", "A random 162 steps were searched again on PET-MAD alone, about three times as hard and from another seed. In rev-vdW-DF2 its top was over 0.1 eV lower (about 14% of a typical barrier) in 24, and that much higher in 11. Only 10 of the lower ones were converged saddles that lead to the products, and those were at most 0.5 eV lower.", "As a test of the program alone, VASP made r²SCAN+rVV10 single points on the same structures for 1099 steps of smaller fragments without spin. Its barriers differed from our DFT code's by a mean 0.004 eV (0.6% of their mean size), and by at most 0.03."], "outcome": "The top is a saddle that was converged on DFT's forces, with a negative curvature along its mode. DFT relaxations from its two sides gave the structures before and after it. Those could stop at 0.05 eV/Å, so either may be a shelf and no true minimum.", "top_above_the_reactants_eV": {"rev-vdW-DF2": 0.27, "r²SCAN+rVV10": 0.39, "optB88-vdW": 0.28, "RPBE": 0.35, "range": "0.12 eV, 37% of their mean size (0.12 eV without RPBE)"}, "top_above_the_free_molecule_eV": {"rev-vdW-DF2": -2.33, "r²SCAN+rVV10": -2.14, "optB88-vdW": -2.28, "RPBE": -0.33, "range": "2.00 eV, 113% of their mean size (0.19 eV without RPBE)", "signs": "agree"}, "reaction_energy_eV": {"rev-vdW-DF2": -0.56, "r²SCAN+rVV10": -0.48, "optB88-vdW": -0.54, "RPBE": -0.36, "range": "0.20 eV, 41% of their mean size (0.08 eV without RPBE)", "signs": "agree"}, "rates": {"about": "By transition-state theory, at kT/h over the highest in free energy of the top and the two sides, with no tunnelling, diffusion or count of equivalent paths. Where two fragments meet, a constant is per site, and is to be multiplied by both coverages. The adsorbate's atoms vibrate harmonically on a rigid slab, with imaginary modes and those under 50 cm⁻¹ raised to that, which understates the entropy of what is loosely bound.", "°C": [200, 300, 400], "forward": {"rev-vdW-DF2_zero_point_change_to_the_top_eV": -0.02, "rev-vdW-DF2_prefactor_over_the_top_at_300_°C_per_s": "3.6e+12", "log10_rate_constant_per_s": {"rev-vdW-DF2": [9.8, 10.3, 10.6], "r²SCAN+rVV10": [8.5, 9.3, 9.8], "optB88-vdW": [9.7, 10.3, 10.6], "RPBE": [9.0, 9.6, 10.1], "range": [1.3, 1.0, 0.8], "range_without_RPBE": [1.3, 1.0, 0.8]}}, "backward": {"rev-vdW-DF2_zero_point_change_to_the_top_eV": -0.01, "rev-vdW-DF2_prefactor_over_the_top_at_300_°C_per_s": "2.8e+12", "log10_rate_constant_per_s": {"rev-vdW-DF2": [3.6, 5.2, 6.3], "r²SCAN+rVV10": [3.2, 4.8, 5.9], "optB88-vdW": [3.8, 5.3, 6.4], "RPBE": [5.0, 6.3, 7.2], "range": [1.8, 1.5, 1.3], "range_without_RPBE": [0.6, 0.5, 0.5]}}, "from_the_gas": {"about": "Of an ideal gas that is trapped at every collision, and then either leaves or takes this step, on 15 sites a nm².", "collisions_per_site_and_s_at_10_Pa": [3700.0, 3300.0, 3100.0], "log10_chance_per_collision": {"rev-vdW-DF2": [0.0, 0.0, 0.0], "r²SCAN+rVV10": [0.0, 0.0, 0.0], "optB88-vdW": [0.0, 0.0, 0.0], "RPBE": [-2.3, -2.7, -3.0], "range": [2.3, 2.7, 3.0], "range_without_RPBE": [0.0, 0.0, 0.0]}}}, "in_rev-vdW-DF2": {"apart": {"SiBrI3*": "Si to 1 Si; I to 2 Mo (×2)", "SiBrI2*": "Si to 1 Si; I to 2 Mo (×2)", "I*": "I to 2 Mo"}, "along_the_path": {"before": {"eV_against_the_top_on_the_structures_mesh": -0.27, "parting_Si2–I4_Å": 2.58, "bonded": "Si to 1 Si; I to 2 Mo (×2)"}, "top": {"eV_against_the_top_on_the_structures_mesh": 0.0, "parting_Si2–I4_Å": 3.23, "bonded": "Si to 1 Si; I to 2 Mo (×2); I to 1 Si"}, "after": {"eV_against_the_top_on_the_structures_mesh": -0.1, "parting_Si2–I4_Å": 4.19, "bonded": "Si to 1 Si; I to 2 Mo (×2); I to 1 Si"}}, "at_the_top": {"bonds_to_the_slab_Å": {"Si2–Si(s)": [2.57], "I3–Mo(s)": [2.81, 2.84], "I4–Si(s)": [2.73], "I5–Mo(s)": [2.81, 2.82]}, "own_bonds_Å": {"Br1–Si2": 2.34, "Si2–I3": 2.85, "Si2–I5": 2.81}, "bader_charge_e": -0.72, "bader_charges_e": {"Br1": -0.59, "Si2": 0.8, "I3": -0.29, "I4": -0.35, "I5": -0.28}, "work_function_eV": {"clean": 4.92, "with_it": 4.71}, "d_band_centre_of_the_bonded_atoms_when_clean_eV": -0.32, "largest_move_of_a_slab_atom_Å": 0.16, "wavenumbers_cm-1": "29i 36 44 49 68 69 84 91 91 93 117 122 184 189 315", "structure_Å": "Br1 0.00 0.00 2.90; Si2 -1.36 -1.45 1.66; I3 0.69 -3.42 1.55; I4 -3.81 -3.28 2.68; I5 -3.44 0.45 1.50; Si(s) -1.33 -1.48 -0.91; Mo(s) 1.39 -2.17 -0.91; Mo(s) -0.44 -4.18 -0.92; Si(s) -4.56 -3.16 0.06; Mo(s) -2.22 1.18 -0.93; Mo(s) -4.08 -0.79 -0.93"}}, "run_times": ["a search for a fragment's poses with the learned potential PET-MAD (59 atoms): 936 s on 16 vCPUs (Intel Xeon).", "a search for a step's saddles with the learned potential PET-MAD (59 atoms): 770 s on 16 vCPUs (AMD EPYC).", "rev-vdW-DF2 search for a saddle and its ends in our DFT code, with the learned potential PET-MAD choosing the steps, 2 runs (59 atoms): 161 to 735 s each on 16 vCPUs (AMD EPYC, Intel Xeon).", "rev-vdW-DF2 relaxation of a slab in our DFT code (54 atoms): 20 s on 16 vCPUs (AMD EPYC).", "rev-vdW-DF2 single point on a slab in our DFT code, with a search for lower electronic states, 3 runs (54 to 59 atoms): 14 to 307 s each on 16 vCPUs (AMD EPYC, Intel Xeon).", "r²SCAN+rVV10 single point on a slab in our DFT code, with a search for lower electronic states, 2 runs (54 to 59 atoms): 105 to 220 s each on 16 vCPUs (Intel Xeon).", "optB88-vdW single point on a slab in our DFT code, with a search for lower electronic states, 2 runs (54 to 59 atoms): 19 to 64 s each on 16 vCPUs (AMD EPYC, Intel Xeon).", "RPBE single point on a slab in our DFT code, with a search for lower electronic states, 2 runs (54 to 59 atoms): 16 to 17 s each on 16 vCPUs (AMD EPYC).", "searches for saddles and their ends with a learned potential, and not DFT (59 atoms): 26 s on one shared H100.", "rev-vdW-DF2 force constants of an adsorbate by finite differences in our DFT code (59 atoms): 446 s on 16 vCPUs (Intel Xeon)."]}